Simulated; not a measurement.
{"formula": "NaCa6TiSi4O16(O2)", "space_group": "P-1", "property": "relaxed structure and formation energy", "method": {"name": "r²SCAN", "program": "dft", "known_error": "On oxides and halides in our tests, it missed measured formation enthalpies by 0.07 eV per atom and volumes by 1% on average. Its competing phases and elements may have used any of our builds. Put on one zero, their energies agreed within 0.13 meV per atom in nine of ten, but about one magnetic run in fifty ended in another state."}, "notes": ["A learned potential took the relaxation's first steps, and DFT finished it. No distortion of lower symmetry was looked for, except any that an order of spins or orbitals brings, so the crystal may be unstable against one.", "The hull is built from a list of measured and predicted phases of these elements, in the same method. Most of those were relaxed by a learned potential and then loosely by DFT, which in a few left the potential's cell as it was.", "In our tests the cohesive energies of 22 transition metals missed by 0.4 eV per atom on average, and a compound carries its elements' errors in proportion.", "A label such as Ca1 counts that element's sites, in the structure's order.", "Our list of phases has no other structure of this formula, so none was compared.", "Where the moments lie on non-metals, the gap in r²SCAN can be far narrower than a hybrid functional's.", "r²SCAN can choose the wrong magnetic order, or give one to a crystal that really has none."], "caution": "Some of these results are doubtful; see the notes after them.", "structure": {"cell": {"a": 5.632, "b": 7.508, "c": 9.705, "alpha": 78.24, "beta": 79.47, "gamma": 89.27}, "sites": [["Na", "1a", 0, 0, 0], ["Ca", "2i", 0.1926, 0.9069, 0.3718], ["Ca", "2i", 0.2098, 0.4089, 0.3569], ["Ca", "2i", 0.488, 0.6956, 0.0305], ["Ti", "1c", 0, 0.5, 0], ["Si", "2i", 0.2431, 0.2721, 0.7298], ["Si", "2i", 0.262, 0.8484, 0.7184], ["O", "2i", 0.0791, 0.8254, 0.6118], ["O", "2i", 0.0901, 0.3616, 0.6102], ["O", "2i", 0.1416, 0.3155, 0.888], ["O", "2i", 0.1742, 0.0489, 0.7606], ["O", "2i", 0.2124, 0.7045, 0.872], ["O", "2i", 0.246, 0.4515, 0.11], ["O", "2i", 0.3987, 0.9962, 0.0493], ["O", "2i", 0.4561, 0.1458, 0.3502], ["O", "2i", 0.4673, 0.6919, 0.2998]], "relaxed_in": "r²SCAN", "before_relaxation": {"source": "a calculated one from the Alexandria database", "space_group": "P-1", "cell": {"a": 5.692, "b": 7.592, "c": 9.818, "alpha": 78.35, "beta": 79.52, "gamma": 89.42}, "sites": [["Na", "1a", 0, 0, 0], ["Ca", "2i", 0.1934, 0.9052, 0.3731], ["Ca", "2i", 0.2082, 0.4095, 0.3555], ["Ca", "2i", 0.4896, 0.6972, 0.0271], ["Ti", "1c", 0, 0.5, 0], ["Si", "2i", 0.245, 0.2741, 0.7284], ["Si", "2i", 0.26, 0.8504, 0.7197], ["O", "2i", 0.08, 0.8257, 0.6118], ["O", "2i", 0.0925, 0.3635, 0.6088], ["O", "2i", 0.1469, 0.3198, 0.8858], ["O", "2i", 0.1714, 0.0516, 0.7596], ["O", "2i", 0.2066, 0.7088, 0.8735], ["O", "2i", 0.2467, 0.4547, 0.1093], ["O", "2i", 0.3975, 0.9953, 0.0496], ["O", "2i", 0.4571, 0.1451, 0.3464], ["O", "2i", 0.4651, 0.6923, 0.3024]]}}, "values": {"formation_energy_eV_per_atom": -3.05, "energy_above_hull_meV_per_atom": 42, "cohesive_energy_eV_per_atom": 5.99, "band_gap_eV": 0.84, "gap_is_direct": false, "least_direct_gap_eV": 0.85, "density_g_per_cm3": 2.99, "volume_Å3_per_atom": 13.16, "magnetic_order": "ferromagnetic", "kind_of_order_is_decided_in_this_method": false, "net_moment_μB_per_formula_unit": 1.0, "dimensions_of_bonding": 3, "is_polar": false, "nearest_neighbours_Å": {"O–O": 1.34, "Si–O": 1.6, "Ti–O": 1.89, "Ca–O": 2.22, "Na–O": 2.31}, "neighbours": {"Na": "8 O (6 at 2.31 to 2.47 and 2 at 2.90 Å) [2 more O at 3.33 Å]", "Ca1": "7 O (6 at 2.26 to 2.61 and 1 at 3.07 Å) [2 more O at 3.56 to 3.58 Å]", "Ca2": "6 O at 2.32 to 2.50 Å [CaO₆ octahedron, angles 76 to 111°]", "Ca3": "7 O at 2.22 to 2.59 Å", "Ti": "6 O (2 at 1.89, 2 at 2.00 and 2 at 2.01 Å) [TiO₆ octahedron, angles 87 to 93°]", "Si1 and Si2": "4 O at 1.60 to 1.68 Å [SiO₄ tetrahedron, angles 100 to 120°]", "O1, O2 and O9": "1 Si at 1.60 to 1.62 Å and 3 Ca at 2.26 to 2.59 Å", "O3": "1 Si at 1.63 Å, 1 Ti at 2.00 Å (Si–O–Ti 147°), 1 Ca at 2.36 Å and 1 Na at 2.47 Å", "O4": "2 Si at 1.68 Å (145° apart), 1 Na at 2.31 Å and 1 Ca at 2.61 Å", "O5": "1 Si at 1.63 Å, 1 Ti at 2.01 Å (Si–O–Ti 146°), 1 Ca at 2.37 Å and 1 Na at 2.90 Å", "O6": "1 Ti at 1.89 Å and 3 Ca (1 at 2.22, 1 at 2.27 and 1 at 2.32 Å)", "O7": "1 O at 1.34 Å, 3 Ca (2 at 2.34 and 1 at 3.07 Å) and 1 Na at 2.38 Å", "O8": "1 Si at 1.60 Å and 2 Ca at 2.29 and 2.40 Å"}, "shortest_distances_of_other_pairs_Å": {"Ca–Si": 3.05, "Na–Si": 3.08, "Ca–Ca": 3.11, "Si–Si": 3.21, "Ca–Ti": 3.21, "Ti–Si": 3.48, "Na–Ca": 3.57, "Na–Ti": 3.75}, "lowest_mixture_of_other_formulas": [{"formula": "Ca8Si5O18", "space_group": "Pbcn", "share_of_atoms": 0.344, "formation_energy_eV_per_atom": -3.312, "structure_is_from": "the Materials Project"}, {"formula": "Na2Ca3Si3O10", "space_group": "C2/c", "share_of_atoms": 0.3, "formation_energy_eV_per_atom": -3.067, "structure_is_from": "the Materials Project"}, {"formula": "CaTiO3", "space_group": "Pnma", "share_of_atoms": 0.167, "formation_energy_eV_per_atom": -3.447, "structure_is_from": "the Materials Project"}, {"formula": "CaSiO3", "space_group": "P-1", "share_of_atoms": 0.139, "formation_energy_eV_per_atom": -3.277, "structure_is_from": "the Materials Project"}, {"formula": "O2", "space_group": "C2/m", "share_of_atoms": 0.05, "formation_energy_eV_per_atom": -0.028, "structure_is_from": "the Materials Project"}], "energy_above_that_mixture_meV_per_atom": 42}, "measured": ["Measured: volume 13.02 Å³/atom (diffraction)."], "notes_on_the_results": {"notes": ["The lowest orders that were compared lie within 1 meV per magnetic atom of each other, so in this method the crystal would order only below about 10 K, if at all, unless other pairs of spins couple more strongly.", "Through its 8 O, Na shares edges with 6 Ca, 2 Ti and 4 Si. Through its 7 O, Ca1 shares edges with 1 Na, 5 Ca and 2 Si, and corners with 1 Ca and 3 Si. Through its 6 O, Ca2 shares edges with 5 Ca, and corners with 1 Ca (Ca–O–Ca 124°), 1 Ti and 5 Si. Through its 7 O, Ca3 shares edges with 2 Na, 4 Ca, 2 Ti and 1 Si, and corners with 2 Ca and 1 Si. Through its 6 O, Ti shares edges with 2 Na and 4 Ca, and corners with 2 Ca and 4 Si. Through its 4 O, Si1 shares edges with 1 Na and 2 Ca, and corners with 4 Ca, 1 Ti and 1 Si (Si–O–Si 145°). Through its 4 O, Si2 shares edges with 1 Na and 1 Ca, and corners with 5 Ca, 1 Ti and 1 Si (Si–O–Si 145°).", "The formation energy is relative to bcc Na, fcc Ca, ω-Ti (lower in r²SCAN than its usual form), diamond Si and O₂ molecules.", "The magnetic order is undecided, since the lowest states are too close to rank with confidence.", "The band gap is indirect, from the zone-boundary point k = (0, 0.5, 0) to Γ. Both edges of the gap belong to the minority spin. The least direct gap within one spin lies at the zone-boundary point k = (0, 0, 0.5). Here k is in the reciprocal axes of the conventional cell."]}, "run_times": {"relaxation_and_ground_state": ["The learned potential PET-MAD, first guess at the structure, which DFT may not use (30 atoms): 18 s on 4 vCPUs (AMD EPYC).", "r²SCAN single point, 18 runs: from 7 s (30 atoms, 36 k-points, light settings) to 87 s (60 atoms, 60 k-points, spin-polarised) on 16 vCPUs (Intel Xeon), summing to 10 min.", "r²SCAN relaxation (30 atoms, 54 k-points, spin-polarised, 7 steps): 77 s on 16 vCPUs (Intel Xeon).", "r²SCAN single point with band energies, 2 runs (30 atoms, 120 k-points, spin-polarised): 2.3 min (bands at 54 k-points) and 2.7 min (bands at 200 k-points) on 16 vCPUs (Intel Xeon).", "Together these used 4.4 vCPU-hours."]}}